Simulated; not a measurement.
{"formula": "Mn4B2S6O25", "space_group": "P-3", "property": "surface energy and band edges", "of": {"face": "(1 0 -1 1)", "termination": "O (out of MnO3), with half a plane of O at 0.64 Å, S at 1.10 Å, MnO2 (out of MnO3) at 1.29 Å and O at 1.58 Å beneath it as cut"}, "method": {"name": "r²SCAN+U (U = 1.7 eV on Mn) on a slab, with HSE06 for the band edges that are marked so", "program": "dft", "known_error": "Magnets with a gap are untested, and on ten faces of other crystals ionisation energies were on average 0.8 eV too low in r²SCAN and 0.4 eV off in HSE06, and up to 1.7 and 1.1 too low. No slab in those tests had a U."}, "notes": ["The slab was started in the crystal's magnetic order, and no other was tried at the face.", "The band edges are the crystal's own, and leave out the face's states in the gap.", "The moments are sizes, for each element's outermost atoms, however deep those lie. Each is within a sphere whose radius is about 0.4 of its atom's shortest bond, so a change in that bond at the face changes the value by that alone.", "The cut isn't flat, but goes round some atoms.", "The cut breaks 7.0 Mn–O (2.25 Å) and 2.3 B–O (1.51 Å) bonds per nm², for the two new faces together.", "With a U, the d or f electrons at a face may have several states, and no other was sought.", "The slab is bare and stoichiometric. A learned potential (PET-OMat) chose its cut and starting positions, from which r²SCAN+U relaxed it, with its middle held. A reconstruction may have been missed.", "The remaining notes are on the crystal's structure and ground state.", "In our tests on oxides of divalent Mn or Ni, the gap in r²SCAN with a U was mostly too narrow, by up to 1.8 eV.", "r²SCAN+U can choose the wrong magnetic order, or give one to a crystal that really has none."], "values": {"surface_energy_J_per_m2": 0.42, "ionisation_energy_eV": 8.05, "electron_affinity_eV": 2.61, "ionisation_energy_hse06_eV": 8.83, "electron_affinity_hse06_eV": 2.23, "gap_at_face_eV": 4.66, "filled_surface_states_above_valence_top_eV": 0.78, "tensile_surface_stress_averaged_over_directions_N_per_m": 0.4, "outer_atoms_move_out_from_slab_middle_A": {"O": -0.07}, "moment_within_spheres_of_topmost_atoms_μB": {"Mn": 4.04}, "their_moment_within_spheres_in_the_crystal_μB": {"Mn": 4.25}}, "structure": {"cell": {"a": 8.132, "c": 7.786}, "sites": [["Mn", "2d", "1/3", "2/3", 0.0441], ["Mn", "2d", "1/3", "2/3", 0.4571], ["B", "2c", 0, 0, 0.1738], ["S", "6g", 0.0387, 0.345, 0.7509], ["O", "1a", 0, 0, 0], ["O", "6g", 0.0605, 0.87, 0.2535], ["O", "6g", 0.1178, 0.6109, 0.2506], ["O", "6g", 0.1502, 0.4146, 0.9082], ["O", "6g", 0.1535, 0.418, 0.5963]], "relaxed_in": "r²SCAN+U (U = 1.7 eV on Mn)", "starting_structure": "a calculated one from the Open Quantum Materials Database", "slab": {"atoms": 111, "thickness_A": 15.7, "surface_cell": {"a": 8.13, "b": 11.26, "gamma": 68.8}}}, "ground_state": {"method": "r²SCAN+U", "program": "dft", "energy_above_hull_meV_per_atom": 0, "magnetic_order": "ferrimagnetic"}, "notes_on_the_results": {"notes": ["The remaining notes are on the crystal's structure and ground state.", "Its opposed Mn moments are equal, as in an antiferromagnet, and it counts as ferrimagnetic only because no symmetry relates their sites."]}, "run_times": {"this_property": ["The learned potential PET-OMat, first guess at the structure, which DFT may not use (37 atoms): 11 s on 4 vCPUs (Intel Xeon).", "The learned potential PET-OMat, screening and relaxations of candidate slabs, 4 runs: from 2.8 min (at most 96 atoms, 1 face) to 17 min (at most 200 atoms, 9 faces) on 16 vCPUs (AMD EPYC), summing to 31 min.", "r²SCAN+U relaxation in a fixed cell, 6 runs (spin-polarised, cell with vacuum): from 21 s (74 atoms, 4 k-points, 6 steps) to 2.6 min (111 atoms, 6 k-points, 8 steps) on 16 vCPUs (AMD EPYC), summing to 7.8 min.", "r²SCAN+U single point, 13 runs (spin-polarised): from 8 s (37 atoms, 36 k-points) to 92 s (111 atoms, 9 k-points, cell with vacuum) on 16 vCPUs, summing to 8.8 min.", "r²SCAN+U single point with band energies, 4 runs (spin-polarised): from 7 s (37 atoms, 18 k-points, bands at 1 k-point) to 5.9 min (111 atoms, 9 k-points, bands at 20 k-points, cell with vacuum) on 16 vCPUs, summing to 11 min.", "r²SCAN+U single point with band energies (37 atoms, 12 k-points, bands at 1 k-point, spin-polarised): 18 s on 4 vCPUs (Intel Xeon).", "HSE06 single point with band energies (37 atoms, 12 k-points, bands at 3 k-points, spin-polarised): 2.0 min on 16 vCPUs (AMD EPYC).", "HSE06 single point, 3 runs (74 atoms, 4 k-points, spin-polarised, cell with vacuum): 1.7 to 3.0 min each on 16 vCPUs (AMD EPYC), summing to 7.1 min.", "Together these used 18 vCPU-hours.", "These runs were for 3 cuts of its faces together."]}}